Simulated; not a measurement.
{"formula": "FeCoAl12", "space_group": "Amm2", "property": "Bader charges", "method": {"name": "r²SCAN, with Bader's analysis of an all-electron density by linearised augmented plane waves (LAPW), on the structure that was relaxed by PAW", "program": "The DFT code, after a first analysis in the DFT code", "known_error": "LAPW is used since a transition metal here has several Al neighbours, and the boundary between them is sensitive to the density near Al. We give no figure for LAPW's own error, and these values are for one functional, one volume and one k-mesh, and for its default basis. The DFT code warns that the density near some atoms is so flat that even a small error or strain could create a maximum there, and change an atom's charge by over 1 e."}, "notes": ["Sites are numbered by element in the order of the structure's list, and are given only where an element's atoms differ by 0.05 e or more.", "A Bader charge is not an oxidation state: in a salt it's usually smaller, and in an alloy it also counts how the atoms share the space.", "Our own script averages the atoms' charges, and gives any maximum of the density on a bond between two like atoms of a non-metal or metalloid to those atoms.", "Electrons between the atoms, as in an electride, count as an atom's unless the density has a maximum there.", "The remaining notes are on the crystal's structure and ground state.", "r²SCAN puts the magnetic metals Cr, Fe and Co too low in energy beside many of their compounds, so one that has been made can seem unstable, most of all where that element is among its competing phases."], "values": {"mean_charges_e": {"Fe": -5.09, "Co": -4.8, "Al": 0.82}, "charges_of_unlike_sites_e": {"Al1": 0.6, "Al2": 0.61, "Al3": 1.1, "Al4": 1.07, "Al5": 0.78}, "mean_basin_volumes_Å3": {"Fe": 32.7, "Co": 31.4, "Al": 11.8}}, "structure": {"cell": {"a": 8.677, "b": 7.371, "c": 6.412}, "sites": [["Fe", "2a", 0, 0, 0], ["Co", "2b", 0.5, 0, 0.0762], ["Al", "4c", 0.1515, 0, 0.6866], ["Al", "4c", 0.3481, 0, 0.392], ["Al", "4d", 0, 0.1808, 0.3318], ["Al", "4e", 0.5, 0.1816, 0.745], ["Al", "8f", 0.2499, 0.1779, 0.0378]], "relaxed_in": "r²SCAN", "starting_structure": "a guess, made by putting other elements into another crystal's structure, and relaxing or resizing it with learned potentials"}, "ground_state": {"method": "r²SCAN", "program": "dft", "energy_above_hull_meV_per_atom": 31, "magnetic_order": "none"}, "notes_on_the_results": {"notes": ["No other run in this record confirms LAPW's figures."]}, "run_times": {"this_property": ["r²SCAN single point with Bader charges (14 atoms, 500 k-points): 30 s on 16 vCPUs (AMD EPYC).", "r²SCAN all-electron LAPW single point with Bader charges (14 atoms, 500 k-points): 2.6 min on 16 vCPUs (Intel Xeon).", "Together these used 50 vCPU-minutes."]}}